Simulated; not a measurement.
{"formula": "Ru2Sb3Te", "space_group": "Pm", "property": "altermagnetism and spin splitting", "method": {"name": "r²SCAN", "program": "dft", "known_error": "Its classing of a given order agreed with a second analysis for all 137 antiferromagnets in our tests, so it is as sure as the calculated order and structure."}, "notes": ["These values belong to the calculated collinear order, which may well not be the real one, and another order would have others.", "The values leave out spin–orbit coupling.", "The remaining notes are on the crystal's structure and ground state.", "The magnetic orders were compared without spin–orbit coupling, which is strong on Ru, and can change which is lowest.", "r²SCAN can give a metal moments that are too large, or that the real one lacks, and can choose the wrong order."], "caution": "The crystal's structure or ground state is in some doubt; see the notes after the results.", "structure": {"cell": {"a": 5.854, "b": 3.392, "c": 6.666, "beta": 90.49}, "sites": [["Ru", "1a", 0, 0, 0], ["Ru", "1b", 0.4957, 0.5, 0.4971], ["Sb", "1a", 0.1851, 0, 0.6374], ["Sb", "1a", 0.8096, 0, 0.359], ["Sb", "1b", 0.6944, 0.5, 0.8491], ["Te", "1b", 0.3113, 0.5, 0.134]], "relaxed_in": "r²SCAN", "starting_structure": "a calculated one from the Open Quantum Materials Database"}, "values": {"is_altermagnet": false, "largest_spin_moment_within_a_sphere_μB": 0.46}, "ground_state": {"method": "r²SCAN", "program": "dft", "energy_above_hull_meV_per_atom": 58, "magnetic_order": "antiferromagnetic", "kind_of_order_is_decided_in_this_method": false}, "notes_on_the_results": {"notes": ["In the calculated order, spins are parallel out to 3.39 Å, and opposed in all of the Ru1–Ru2 pairs at 4.70 Å and in 1/3 at 4.76 Å. An element's sites are numbered as they come in the structure. The real crystal's pattern can be another.", "It isn't an altermagnet, since a translation takes one spin's atoms to the other's, which makes the two spins' bands the same at every k-point. None of the orders that were searched is one.", "The remaining notes are on the crystal's structure and ground state.", "The magnetic order is undecided, since the lowest states are too close to rank with confidence."]}}